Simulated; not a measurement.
{"formula": "TlLaSnCl6", "space_group": "P-31c", "property": "electric field gradients and quadrupole couplings", "method": {"name": "r²SCAN+rVV10", "program": "dft", "known_error": "In our tests on 74 crystals, 83 quadrupole couplings of various elements lay typically 10% from the measured ones, and within 25% four times in five, though small ones can be far off."}, "notes": ["The gradients are for atoms at rest. Vzz is the tensor's principal value of largest size. A coupling is the size of eQVzz/h, for the isotope's tabulated quadrupole moment Q (Stone, IAEA, INDC(NDS)-0833, 2021).", "Spin–orbit coupling is left out, which can move the gradients at and beside Tl and Sn. In our tests it moved some heavy elements' by next to nothing, and Bi's in Bi₂Se₃ by over half.", "We haven't compared a gradient at Tl with measurement, so the known error doesn't cover it.", "The remaining notes are on the crystal's structure and ground state.", "Without spin–orbit coupling, the gap in r²SCAN+rVV10 of a halide of Tl or Pb is typically about 10% too narrow."], "caution": "Some of these results are doubtful; see the notes after them.", "structure": {"cell": {"a": 7.417, "c": 12.648}, "sites": [["Tl", "2b", 0, 0, 0], ["La", "2c", "1/3", "2/3", 0.25], ["Sn", "2d", "2/3", "1/3", 0.25], ["Cl", "12i", 0.0036, 0.3682, 0.1288]], "relaxed_in": "r²SCAN+rVV10", "starting_structure": "a calculated one from the Alexandria database"}, "values": {"sites": {"Tl": {"Vzz_1e21_V_per_m2": 3.18, "asymmetry": 0.0}, "La": {"Vzz_1e21_V_per_m2": 4.04, "asymmetry": 0.0, "isotope": "139La", "quadrupole_coupling_size_MHz": 20.1, "highest_NQR_line_MHz": 4.31}, "Sn": {"Vzz_1e21_V_per_m2": 1.47, "asymmetry": 0.0}, "Cl": {"Vzz_1e21_V_per_m2": -4.57, "asymmetry": 0.97, "Vzz_axis": "at 78° to its shortest bond (to La)", "isotope": "35Cl", "quadrupole_coupling_size_MHz": 9.04, "highest_NQR_line_MHz": 5.18}}}, "ground_state": {"method": "r²SCAN+rVV10", "program": "dft", "energy_above_hull_meV_per_atom": 105, "magnetic_order": "none"}, "notes_on_the_results": {"notes": ["By Löwdin's projections, Cl's p orbital along the axis of Vzz holds 1.89 electrons, and the two across it 1.78 each on average. These counts move charge from anions to cations, so they compare only between sites with like neighbours, and to about 0.03 electron. In our tests an imbalance of under 0.2 electron followed the gradient poorly.", "Where the asymmetry is near 1, Vzz's sign and axis say little."]}, "run_times": {"this_property": ["r²SCAN+rVV10 single point with electric field gradients (18 atoms, 75 k-points): 15 s on 16 vCPUs (Intel Xeon).", "r²SCAN+rVV10 single point (18 atoms, 75 k-points): 7 s on 16 vCPUs (AMD EPYC).", "Together these used 5.9 vCPU-minutes."]}}